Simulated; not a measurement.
{"formula": "K2PuAs2O6", "space_group": "C2/m", "property": "relaxed structure and formation energy", "method": {"name": "r²SCAN", "program": "dft", "known_error": "On compounds of Pa to Cm in our tests, with or without rVV10, it missed over 50 measured formation enthalpies by 0.07 to 0.08 eV per atom and 147 volumes by 2.2% on average."}, "notes": ["A learned potential took the relaxation's first steps, and DFT finished it. No distortion of lower symmetry was looked for, except any that an order of spins or orbitals brings, so the crystal may be unstable against one.", "The values with spin–orbit coupling rest on a further run, with no atom moved and the spins started along c. All the others leave it out. With Pa to Cm we haven't tested the coupling's effect on the formation energy against measurement, and it can differ much between functionals and between programs.", "The hull is built from a list of measured and predicted phases of these elements, in the same method. Most of those were relaxed by a learned potential and then loosely by DFT, which in a few left the potential's cell as it was.", "In our tests the cohesive energies of Th to Cm missed by up to 1 eV per atom.", "The density takes Pu's mass number as 244.", "A label such as O1 counts that element's sites, in the structure's order.", "Our list of phases has no other structure of this formula, so none was compared.", "A partly filled 5f shell has several states in r²SCAN, and a calculation can end in one that is up to 0.1 eV per atom above the lowest, with another gap and another ranking of the magnetic orders.", "The moments on plutonium are the spins alone, without the orbital moment, which opposes the spin and is usually as large or larger. The real moments on plutonium, and their order, may be quite different, or they may vanish.", "Plutonium has no stable isotope, so this crystal is radioactive.", "With spin–orbit coupling a gap in r²SCAN is usually too narrow, so it needn't be nearer the real one than the gap without.", "r²SCAN can choose the wrong magnetic order, or give one to a crystal that really has none."], "caution": "Some of these results are doubtful; see the notes after them.", "structure": {"cell": {"a": 10.208, "b": 5.937, "c": 6.942, "beta": 90.01}, "sites": [["K", "4i", 0.3334, 0, 0.8134], ["Pu", "2a", 0, 0, 0], ["As", "4i", 0.335, 0, 0.2954], ["O", "4i", 0.1841, 0, 0.1696], ["O", "8j", 0.0882, 0.2725, 0.8212]], "relaxed_in": "r²SCAN", "before_relaxation": {"source": "a calculated one from the Alexandria database", "space_group": "C2/m", "cell": {"a": 10.336, "b": 5.969, "c": 7.027, "beta": 96.18}, "sites": [["K", "4i", 0.3203, 0, 0.8097], ["Pu", "2a", 0, 0, 0], ["As", "4i", 0.3538, 0, 0.2956], ["O", "4i", 0.1885, 0, 0.1854], ["O", "8j", 0.0816, 0.2696, 0.8285]]}}, "values": {"formation_energy_eV_per_atom": -2.131, "energy_above_hull_meV_per_atom": 59, "cohesive_energy_eV_per_atom": 4.65, "band_gap_eV": 1.17, "gap_is_direct": true, "least_direct_gap_eV": 1.17, "density_g_per_cm3": 4.48, "volume_Å3_per_atom": 19.12, "magnetic_order": "ferromagnetic", "kind_of_order_is_decided_in_this_method": false, "net_moment_μB_per_formula_unit": 4.0, "formation_energy_with_spin_orbit_eV_per_atom": -2.142, "band_gap_with_spin_orbit_eV": 0.99, "dimensions_of_bonding": 3, "is_polar": false, "nearest_neighbours_Å": {"As–O": 1.76, "Pu–O": 2.22, "K–O": 2.9}, "neighbours": {"K": "9 O (1 at 2.90, 2 at 2.93 and 6 at 2.98 Å) and 5 As at 3.35 to 3.60 Å", "Pu": "6 O (2 at 2.22 and 4 at 2.23 Å) [PuO₆ octahedron, angles 87 to 93°]", "As": "3 O (2 at 1.76 and 1 at 1.77 Å) and 5 K at 3.35 to 3.60 Å", "O1": "1 As at 1.77 Å, 1 Pu at 2.22 Å and 3 K (1 at 2.90 and 2 at 2.98 Å)", "O2": "1 As at 1.76 Å, 1 Pu at 2.23 Å and 3 K (1 at 2.93 and 2 at 2.98 Å)"}, "shortest_distances_of_other_pairs_Å": {"K–Pu": 3.64}, "lowest_mixture_of_other_formulas": [{"formula": "KAsO2", "space_group": "Pbcm", "share_of_atoms": 0.727, "formation_energy_eV_per_atom": -1.669, "structure_is_from": "the Materials Project"}, {"formula": "PuO2", "space_group": "Fm-3m", "share_of_atoms": 0.273, "formation_energy_eV_per_atom": -3.581, "structure_is_from": "the Materials Project"}], "energy_above_that_mixture_meV_per_atom": 59}, "notes_on_the_results": {"notes": ["The crystal's structure is within 0.1 Å of space group P-3m1.", "Through its 6 O, Pu shares corners with 6 As. Through its 3 O, As shares corners with 3 Pu. That count leaves out K.", "The formation energy is relative to bcc K, distorted δ-Pu (not its usual form, antiferromagnetic in r²SCAN, unlike the real metal), black As (not its usual form) and O₂ molecules.", "The magnetic order is undecided, since the lowest states are too close to rank with confidence.", "The gap depends on the order: in r²SCAN and on the same k-points, another state, with opposed spins and no net moment, has a gap that is 0.12 eV wider.", "The band gap is direct, at the zone-boundary point k = (1, 0, −0.5). Both edges of the gap belong to the majority spin. r²SCAN puts the filled 5f levels of plutonium too high and the empty ones too low, so the real gap may be much wider than r²SCAN's, as it was by 1.5 to 2 eV in our tests of three dioxides. Here k is in the reciprocal axes of the conventional cell.", "A run with spin–orbit coupling can settle in several states, so it was started both afresh and from the saved density of a run without the coupling. The start from the density gives the values with the coupling, since it ended 36 meV per Pu atom below the fresh start, which had a gap of 1.15 eV. These starts can't rule out a still lower state. Each run that read the density was on the DFT code, and its time includes a repeat of the run that saved it."]}, "run_times": {"relaxation_and_ground_state": ["The learned potential PET-OMat, first guess at the structure, which DFT may not use (11 atoms): 11 s on 4 vCPUs (Intel Xeon).", "r²SCAN single point, 8 runs (spin-polarised): from 52 s (22 atoms, 24 k-points, light settings) to 1.7 min (11 atoms, 48 k-points) on 4 vCPUs (Intel Xeon), summing to 9.0 min.", "r²SCAN single point, 3 runs (spin-polarised, light settings): from 22 s (22 atoms, 24 k-points) to 59 s (44 atoms, 12 k-points) on 16 vCPUs (Intel Xeon), summing to 2.1 min.", "r²SCAN relaxation, 6 runs (spin-polarised): from 57 s (11 atoms, 48 k-points, 3 steps) to 37 min (22 atoms, 24 k-points, 20 steps) on 16 vCPUs, summing to 68 min.", "r²SCAN relaxation, with its SCF unconverged, 2 runs (22 atoms, 24 k-points, spin-polarised): 1.9 min and 11 min (9 steps) on 16 vCPUs (Intel Xeon).", "r²SCAN single point with band energies, 2 runs (11 atoms, 180 k-points, spin-polarised): 37 s (bands at 91 k-points) and 39 s (bands at 33 k-points) on 16 vCPUs (Intel Xeon).", "r²SCAN single point with band energies (11 atoms, 36 k-points, bands at 13 k-points, spin-polarised): 74 s on 4 vCPUs (Intel Xeon).", "r²SCAN+SOC single point with band energies (11 atoms, 36 k-points, bands at 13 k-points): 2.3 min on 16 vCPUs (Intel Xeon).", "r²SCAN+SOC single point with band energies, 2 runs (11 atoms, 36 k-points): 2.9 min (bands at 13 k-points) and 19 min (with a search for the band edges over many further k-points) on 4 vCPUs (Intel Xeon).", "Together these used 25 vCPU-hours."]}}